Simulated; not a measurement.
{"reaction": "[Pb(C₂H₃N₃)(H₂O)₅]²⁺ + C₂H₃N₃ ⇌ [Pb(C₂H₃N₃)₂(H₂O)₃]²⁺ + 2 H₂O", "what": "Binding of C₂H₃N₃, to give Pb(II) with 2 × 1,2,4-triazole, at a net charge of +2", "ligand": {"name": "1,2,4-triazole", "as_a_neutral_molecule": "C₂H₃N₃", "SMILES_without_its_movable_protons,_and_with_its_donors_numbered": "c1[n:3]c[n-:1][n:2]1"}, "about": "An equilibrium in water at 25 °C and infinite dilution, of the sort that decides what wet etches, cleans and polishes dissolve and keep in solution. A complex here has one central atom, and is given in its lowest form found, with whatever number of bound waters that has. Ions and ligands are crossed to fill series, so many of these species would really precipitate, polymerise or react further, or form too slowly to be seen, and none of that is considered.", "series": ["Binding of C₂H₃N₃, to give M(II) with 2 × 1,2,4-triazole, at a net charge of +2", "Binding of L, with a charge of 0, to give Pb(II) with 2 × L, at a net charge of +2", "Binding of C₂H₃N₃, to give Pb(II) with n × 1,2,4-triazole, at a net charge of +2"], "method": {"solvent": "There are two models of the water, both inside a continuum. The fuller one gives each solute 12 explicit outer waters, beyond any that are bound to its centre. The other has no outer waters. The continuum has no hydrogen bonds, and hydrates small or highly charged ions too weakly, so without outer waters a reaction that neutralises charge is often too favourable by many powers of ten.", "structures": "The learned potential OrbMol-v2, with a cheap continuum and corrections from DFT, searched the number of bound waters, the donors, the protons' places, the shape and the conformation. The lowest forms were then relaxed in B3LYP-D4 by PySCF, in C-PCM water with SMD's radii, with def2-SVP on H to F, def2-TZVP on heavier atoms (less the main groups' f functions), and diffuse functions on N, chalcogens and halogens. They were ranked by their free energy in ωB97M-V, the main method, less 8 kJ/mol for each bound water, which is our estimate of its gain from outer waters. The lowest was given outer waters, as were any close second and any likely form with one or two more bound waters, which may last only among outer ones. The lowest of those was then taken, by that method and the potential's vibrations, or by DFT's own where those were in doubt. It's used in every method. The model with no outer waters uses the form from which that cluster was begun, which needn't be its own lowest. Except under its clusters, a species is described below as it is with no outer waters.", "outer_waters": "The learned potential searched about 250 arrangements of the outer waters on that form, and B3LYP-D4 relaxed the whole of the likeliest cluster in which the solute keeps its protons and ligands. Its vibrations are from one-sided differences of DFT's forces, less the potential's estimate of their anharmonic error. A solute X has the chemical potential of X(H₂O)₁₂, less that of (H₂O)₁₂ at a twelfth of the liquid's concentration. One minimum so stands for the liquid's many arrangements. Bound waters may come off as it relaxes, which leaves more than 12 outer ones, and those further ones are subtracted at water's own chemical potential. The solute's conformation isn't searched again among the waters, so it may keep an inner hydrogen bond that they would really open. A free ligand, or an ion with only water's ligands, usually has the mean of two or three independent searches. Any CCSD(T) value with outer waters is ωB97M-V's, plus what CCSD(T) changes in the reaction without them, in which each proton is for this counted as H₃O⁺ less H₂O. There is none if a species has another form among the waters.", "free_energies": "All methods share the terms for nuclear motion: a rigid rotor with B3LYP-D4's unscaled harmonic vibrations, from differences of its forces, with Grimme's free-rotor entropy for modes under about 100 cm⁻¹. Small imaginary wavenumbers, which waters' nearly free turns often give, count as real. The terms include the spin's multiplicity and the symmetry number, which for a complex and its clusters is that of its donors on the nearest ideal polyhedron, halved if it's chiral and its ligand isn't. A linear complex has the whole molecule's, if that is larger. Other forms, conformers and orbital degeneracy aren't counted. Solutes are at 1 mol/L, and water is the pure liquid.", "energies": "Final energies are single points by PySCF, in the def2-TZVPD basis with density fitting, in SMD's continuum of water at 25 °C, with SMD18's radii for Br and I and at least 2 Å for each metal. Elements past Kr have def2's scalar-relativistic core potentials, and there is no other relativity, no spin–orbit coupling and no counterpoise correction. The second continuum is C-PCM, with 1.2 times the van der Waals radii (1.32 Å for H, and at least 2.4 Å for metals) and no surface tensions. The values in a vacuum are on the same structures. There most ions with two or more negative charges don't bind their last electrons, which only the basis holds in. CCSD(T) is a composite estimate of its basis limit in a vacuum, with ωB97M-V's solvation energy added: Hartree–Fock in quadruple zeta, MP2's correlation extrapolated from triple and quadruple zeta (both by PySCF), and Psi4's DLPNO-CCSD(T) less its local MP2 in triple zeta, with its normal cut-offs, but for a tight one on pairs and looser ones on triples. The bases are jun-cc-pV(n+d)Z for H, B to F and Al to Cl, cc-pwCVnZ for the d block, and aug-cc-pwCVnZ less its highest diffuse shell for the heavier p block, with core potentials from Cu on. The d block's outer cores and the heavier p block's d shells are correlated, and other cores are frozen. On 14 small reactions of ours, the local approximation was 0.014 eV (0.6% of their mean size) from canonical CCSD(T) on average, and at most 0.04 eV (3%), and bound every complex a little too weakly.", "water": "With outer waters, a water molecule's chemical potential is the step from (H₂O)₁₂ to (H₂O)₁₃, by the means of about 16 searches of each. Without them, it's that of one molecule in the continuum, at 55.34 mol/L.", "properties": "Charges, spins and Wiberg's bond orders are of ωB97M-V's orbitals in SMD, in intrinsic atomic orbitals that are built on the free atoms' Hartree–Fock orbitals. The frontier levels are that calculation's too, where the lowest empty one is often a diffuse state, and the dipole is about the centre of mass.", "tests": "Of 464 species that were searched again with twice the starts, 13 came out over 14 kJ/mol lower with outer waters, which is 2.5 powers of ten in a constant, and 13 as much higher. The largest fall was 25 kJ/mol. Of 925 searches of outer waters on ions that had several, 1 ended over 25 kJ/mol above their middle one, or the lower of two. Such a stray is left out, but wouldn't be noticed in a complex with a ligand, which nearly always has only one. In 189 reactions with no outer waters, ωB97M-V/def2-QZVPPD was 2.9 kJ/mol from the main method on average (4.2% of their free energies' mean size). In 189 reactions with no outer waters, ωB97M-V by Psi4 was 0.9 kJ/mol from the main method on average (1.3% of their free energies' mean size).", "runs": "The runs below include those on rival forms, whose warnings needn't apply to the forms that are used."}, "results": [{"model": "with 12 outer waters", "equation": "[Pb(C₂H₃N₃)(H₂O)₅]²⁺ + C₂H₃N₃ ⇌ [Pb(C₂H₃N₃)₂(H₂O)₃]²⁺ + 2 H₂O", "known_error": "Against 553 binding constants that were measured, or follow from measured constants, ωB97M-V's values with 12 outer waters were 2.5 powers of ten off on average (50% of their mean size), with a mean error of +1.8. The other methods' average misses were: PBE0-D3(BJ) 3.3, r²SCAN-D4 2.9, CCSD(T) 2.5 (on 131). Between like-charged cases that differ only in the ion or the ligand, the 2741 changes were off by 67% of their measured mean size, and 92% of the 1754 of a power of ten or more had the right sign. Within one oxidation state, the 2708 changes were off by 67% of their measured mean size, and 92% of the 1736 of a power of ten or more had the right sign. The check of ωB97M-V, whose marks were 2 powers of ten, 50% and 85%, was missed. For the 270 with a ligand that we class, like this one, as binding by one donor, the mean error was +0.3, with a standard deviation of 1.9. For the 78 with this case's charges, the mean error was +2.4, with a standard deviation of 1.8. For the 24 with this ion, the mean error was +0.6, with a standard deviation of 2.6. Too few have this ligand to give an error for those.", "scatter": "Independent searches of one solute's outer waters scatter by about 6 kJ/mol, which here is a standard deviation of about 1.5 in the value.", "log₁₀ K of binding": {"ωB97M-V": -1.2, "PBE0-D3(BJ)": 0.8, "r²SCAN-D4": -0.3, "CCSD(T)": -0.5}, "agreement": "The 4 methods differ in sign, and span 2.0, or 167% of ωB97M-V's value. They share the structures and the model of the water, whose errors aren't in that spread."}, {"model": "with no outer waters", "equation": "[Pb(C₂H₃N₃)(H₂O)₅]²⁺ + C₂H₃N₃ ⇌ [Pb(C₂H₃N₃)₂(H₂O)₃]²⁺ + 2 H₂O", "known_error": "Against 553 binding constants that were measured, or follow from measured constants, ωB97M-V's values with no outer waters were 9.3 powers of ten off on average (185% of their mean size), with a mean error of +9.3. The other methods' average misses were: PBE0-D3(BJ) 10.0, r²SCAN-D4 10.1, LC-ωPBE-D3(BJ) 10.4, CCSD(T) 9.1 (on 188). Between like-charged cases that differ only in the ion or the ligand, the 2741 changes were off by 121% of their measured mean size, and 93% of the 1754 of a power of ten or more had the right sign. Within one oxidation state, the 2708 changes were off by 120% of their measured mean size, and 93% of the 1736 of a power of ten or more had the right sign. The check of ωB97M-V, whose marks were 2 powers of ten, 50% and 85%, was missed. For the 270 with a ligand that we class, like this one, as binding by one donor, the mean error was +6.9, with a standard deviation of 5.1. For the 78 with this case's charges, the mean error was +4.3, with a standard deviation of 3.5. For the 24 with this ion, the mean error was +7.2, with a standard deviation of 5.2. Too few have this ligand to give an error for those.", "log₁₀ K of binding": {"ωB97M-V": -0.8, "PBE0-D3(BJ)": 0.4, "r²SCAN-D4": -0.6, "LC-ωPBE-D3(BJ)": 0.6, "CCSD(T)": -0.1}, "agreement": "The 5 methods differ in sign, and span 1.4. They share the structures and the model of the water, whose errors aren't in that spread.", "in_another_continuum": {"ωB97M-V in C-PCM": 0.3}}], "free_energy's_parts_kJ_per_mol": {"ωB97M-V energy in a vacuum": -80.9, "ωB97M-V SMD solvation": 83.8, "B3LYP-D4 nuclear motion, with spin and symmetry": 1.5, "total with no outer waters": 4.4, "ωB97M-V change to the model with outer waters": 2.2, "total with 12 outer waters": 6.6}, "species": [{"species": "[Pb(C₂H₃N₃)(H₂O)₅]²⁺", "spin": "singlet", "coordination_number": 6, "shape": "distorted pentagonal pyramidal", "bonds_to_the_centre": [{"donor": "ring N (like atom 3) of C₂H₃N₃", "B3LYP-D4_lengths_Å": [2.461], "ωB97M-V_bond_orders": [0.38]}, {"donor": "H₂O", "B3LYP-D4_lengths_Å": [2.654, 2.68, 2.68, 2.683, 2.716], "ωB97M-V_bond_orders": [0.19, 0.18, 0.18, 0.18, 0.17]}], "ωB97M-V_charges_e": {"Pb": 1.28, "C₂H₃N₃": 0.22, "H₂O, on average": 0.1}, "the_ligands'_movable_protons_are_on": {"ring N (like atom 1)": 1}, "most_positive_proton": {"on": "O", "ωB97M-V_charge_e": 0.423, "B3LYP-D4_bond_length_Å": 0.971}, "ωB97M-V_levels_eV": {"highest filled": -10.577, "lowest empty": 0.497}, "ωB97M-V_dipole_D": 5.82, "ωB97M-V_SMD_solvation_energy_kJ_per_mol": -852.4, "CCSD_T1_diagnostic": 0.0125, "B3LYP-D4_zero_point_energy_kJ_per_mol": 469.8, "symmetry_number": 5, "searched": {"relaxations by the learned potential": 528, "constitutions ranked by DFT": 79, "forms that DFT began to relax": 14}, "other_forms": [{"form": "[Pb(C₂H₃N₃)(H₂O)₄]²⁺", "spin": "singlet", "shape": "square pyramidal", "donors": {"ring N (like atom 3) of C₂H₃N₃": 1, "H₂O": 4}, "the_ligands'_movable_protons_are_on": {"ring N (like atom 1)": 1}, "free_energy_above_it_with_no_outer_waters_kJ_per_mol": {"ωB97M-V": -5.9, "PBE0-D3(BJ)": -8.9, "r²SCAN-D4": -4.7, "LC-ωPBE-D3(BJ)": -9.8}}, {"form": "[Pb(C₂H₃N₃)(H₂O)₃]²⁺", "spin": "singlet", "shape": "seesaw", "donors": {"ring N (like atom 1) of C₂H₃N₃": 1, "H₂O": 3}, "the_ligands'_movable_protons_are_on": {"ring N (like atom 3)": 1}, "free_energy_above_it_with_no_outer_waters_kJ_per_mol": {"ωB97M-V": -6.7, "PBE0-D3(BJ)": -10.6, "r²SCAN-D4": -4.9, "LC-ωPBE-D3(BJ)": -12.7}}], "forms_compared_with_outer_waters": {"about": "Each is from its own search, and as DFT left it. Their free energies are by ωB97M-V and the learned potential's vibrations, and are unsure by about 10 kJ/mol. ", "forms": [{"form": "[Pb(C₂H₃N₃)(H₂O)₅]²⁺", "spin": "singlet", "shape": "pentagonal pyramidal", "donors": {"ring N (like atom 3) of C₂H₃N₃": 1, "H₂O": 5}, "the_ligands'_movable_protons_are_on": {"ring N (like atom 1)": 1}, "free_energy_kJ_per_mol": 0}, {"form": "[Pb(C₂H₃N₃)(H₂O)₄]²⁺", "spin": "singlet", "shape": "square pyramidal", "donors": {"ring N (like atom 3) of C₂H₃N₃": 1, "H₂O": 4}, "the_ligands'_movable_protons_are_on": {"ring N (like atom 1)": 1}, "free_energy_kJ_per_mol": 9}]}, "its_clusters_with_outer_waters": [{"hydrogen_bonds_given_to_the_outer_waters": 9, "hydrogen_bonds_taken_from_them": 1, "ωB97M-V_charge_on_them_e": 0.5, "B3LYP-D4_bonds_to_the_centre_Å": {"ring N (like atom 3) of C₂H₃N₃": [2.459], "H₂O": [2.622, 2.657, 2.658, 2.724, 2.781]}, "ωB97M-V_chemical_potential_less_that_with_no_outer_waters_kJ_per_mol": -7.6}]}, {"species": "C₂H₃N₃", "spin": "singlet", "the_ligands'_movable_protons_are_on": {"ring N (like atom 1)": 1}, "most_positive_proton": {"on": "N", "ωB97M-V_charge_e": 0.378, "B3LYP-D4_bond_length_Å": 1.02}, "ωB97M-V_most_negative_donor's_charge_e": -0.51, "ωB97M-V_levels_eV": {"highest filled": -10.079, "lowest empty": 1.347}, "ωB97M-V_dipole_D": 4.02, "ωB97M-V_SMD_solvation_energy_kJ_per_mol": -46.5, "CCSD_T1_diagnostic": 0.0138, "B3LYP-D4_zero_point_energy_kJ_per_mol": 157.5, "symmetry_number": 1, "searched": {"relaxations by the learned potential": 132, "constitutions ranked by DFT": 2, "forms that DFT began to relax": 2}, "its_clusters_with_outer_waters": [{"hydrogen_bonds_given_to_the_outer_waters": 1, "hydrogen_bonds_taken_from_them": 3, "ωB97M-V_charge_on_them_e": -0.1, "ωB97M-V_chemical_potential_less_that_with_no_outer_waters_kJ_per_mol": 20.5}, {"hydrogen_bonds_given_to_the_outer_waters": 1, "hydrogen_bonds_taken_from_them": 3, "ωB97M-V_charge_on_them_e": -0.1, "ωB97M-V_chemical_potential_less_that_with_no_outer_waters_kJ_per_mol": 21.4}, {"hydrogen_bonds_given_to_the_outer_waters": 1, "hydrogen_bonds_taken_from_them": 2, "ωB97M-V_charge_on_them_e": -0.1, "ωB97M-V_chemical_potential_less_that_with_no_outer_waters_kJ_per_mol": 20.8}]}, {"species": "[Pb(C₂H₃N₃)₂(H₂O)₃]²⁺", "spin": "singlet", "coordination_number": 5, "shape": "irregular, and nearest to square pyramidal", "bonds_to_the_centre": [{"donor": "ring N (like atom 1) of C₂H₃N₃", "B3LYP-D4_lengths_Å": [2.494, 2.575], "ωB97M-V_bond_orders": [0.35, 0.3]}, {"donor": "H₂O", "B3LYP-D4_lengths_Å": [2.591, 2.64, 2.72], "ωB97M-V_bond_orders": [0.23, 0.2, 0.16]}], "ωB97M-V_charges_e": {"Pb": 1.27, "C₂H₃N₃, on average": 0.27, "H₂O, on average": 0.06}, "the_ligands'_movable_protons_are_on": {"ring N (like atom 3)": 2}, "most_positive_proton": {"on": "O", "ωB97M-V_charge_e": 0.422, "B3LYP-D4_bond_length_Å": 0.971}, "ωB97M-V_levels_eV": {"highest filled": -10.519, "lowest empty": 0.585}, "ωB97M-V_dipole_D": 7.49, "ωB97M-V_SMD_solvation_energy_kJ_per_mol": -753.5, "CCSD_T1_diagnostic": 0.0134, "B3LYP-D4_zero_point_energy_kJ_per_mol": 511.3, "symmetry_number": 1, "searched": {"relaxations by the learned potential": 264, "constitutions ranked by DFT": 32, "forms that DFT began to relax": 9}, "other_forms": [{"form": "[Pb(C₂H₃N₃)₂(H₂O)₂]²⁺", "spin": "singlet", "shape": "seesaw", "donors": {"ring N (like atom 1) of C₂H₃N₃": 2, "H₂O": 2}, "the_ligands'_movable_protons_are_on": {"ring N (like atom 3)": 2}, "free_energy_above_it_with_no_outer_waters_kJ_per_mol": {"ωB97M-V": -3.0, "PBE0-D3(BJ)": -3.9, "r²SCAN-D4": -1.0, "LC-ωPBE-D3(BJ)": -5.8}}, {"form": "[Pb(C₂H₃N₃)₂(H₂O)]²⁺", "spin": "singlet", "shape": "trigonal pyramidal", "donors": {"ring N (like atom 3) of C₂H₃N₃": 1, "ring N (like atom 1) of C₂H₃N₃": 1, "H₂O": 1}, "the_ligands'_movable_protons_are_on": {"ring N (like atom 1)": 1, "ring N (like atom 3)": 1}, "free_energy_above_it_with_no_outer_waters_kJ_per_mol": {"ωB97M-V": -4.4, "PBE0-D3(BJ)": -5.8, "r²SCAN-D4": 1.6, "LC-ωPBE-D3(BJ)": -11.5}}], "B3LYP-D4_harmonic_wavenumbers_cm⁻¹": "21 35 36 40 50 62 77 85 88 106 124 140 149 153 167 168 197 203 235 281 361 364 370 449 482 627 629 680 692 696 706 813 853 876 877 899 902 981 982 986 991 1068 1073 1123 1127 1144 1151 1226 1230 1344 1347 1436 1441 1541 1545 1563 1566 1572 1586 1586 3285 3286 3293 3296 3310 3356 3578 3579 3759 3797 3803 3838", "B3LYP-D4_atoms_Å": "Pb 0.000 0.000 0.000; C 4.232 -0.243 -1.611; N 4.145 -1.573 -1.338; C 2.893 -1.786 -0.873; N 2.251 -0.638 -0.864; N 3.090 0.337 -1.328; H 5.121 0.244 -2.004; H 2.498 -2.750 -0.560; C 3.132 0.277 3.354; N 3.235 1.597 3.043; C 2.315 1.831 2.077; N 1.683 0.709 1.815; N 2.196 -0.274 2.617; H 3.742 -0.224 4.103; H 2.143 2.795 1.602; O 1.101 2.172 -1.019; O 0.587 -2.097 1.404; O -0.408 -1.972 -1.829; H 4.877 -2.274 -1.463; H 3.875 2.276 3.456; H 1.974 1.785 -1.283; H 0.660 2.411 -1.850; H -0.186 -2.364 1.927; H 1.224 -1.697 2.051; H 0.155 -1.882 -2.614; H -1.316 -1.952 -2.173", "its_clusters_with_outer_waters": [{"hydrogen_bonds_given_to_the_outer_waters": 5, "hydrogen_bonds_taken_from_them": 3, "ωB97M-V_charge_on_them_e": 0.25, "B3LYP-D4_bonds_to_the_centre_Å": {"ring N (like atom 1) of C₂H₃N₃": [2.5, 2.563], "H₂O": [2.598, 2.643, 2.755]}, "ωB97M-V_chemical_potential_less_that_with_no_outer_waters_kJ_per_mol": -2.6}], "the_first_cluster's_B3LYP-D4_atoms_Å": "Pb 0.000 0.000 0.000; C 3.086 -0.650 -3.324; N 3.860 -1.159 -2.333; C 3.211 -0.884 -1.180; N 2.100 -0.229 -1.451; N 2.020 -0.079 -2.808; H 3.324 -0.717 -4.384; H 3.556 -1.176 -0.192; C 3.318 0.097 3.098; N 3.271 1.449 2.971; C 2.312 1.698 2.051; N 1.803 0.554 1.640; N 2.436 -0.462 2.301; H 3.996 -0.429 3.768; H 2.017 2.687 1.711; O 0.468 2.562 -0.447; O 1.038 -2.245 0.794; O -1.223 -1.920 -2.470; H 4.695 -1.780 -2.439; H 3.858 2.155 3.483; H 1.357 2.674 -0.817; H -0.154 2.715 -1.203; H 0.374 -2.833 1.233; H 1.655 -1.909 1.490; H -0.386 -2.383 -2.245; H -0.964 -1.119 -2.976; O -1.140 -0.206 2.499; H -0.539 -0.522 3.190; H -1.816 -0.918 2.361; O -3.151 1.544 -0.529; H -2.786 1.839 0.338; H -2.563 1.945 -1.207; O 4.769 3.316 4.298; H 5.718 3.259 4.110; H 4.691 3.224 5.279; O 5.657 -3.221 -2.636; H 4.892 -3.841 -2.525; H 6.261 -3.422 -1.905; O -0.911 -3.920 1.664; H -1.709 -3.336 1.749; H -0.838 -4.401 2.502; O -0.756 -5.286 -0.740; H -0.446 -6.189 -0.581; H -0.852 -4.884 0.157; O -0.466 0.450 -3.771; H -0.485 0.447 -4.740; H 0.495 0.335 -3.511; O -2.905 -2.107 1.738; H -3.080 -1.789 0.802; H -3.769 -2.267 2.145; O -3.243 -1.198 -0.731; H -2.497 -1.476 -1.315; H -3.183 -0.212 -0.677; O 1.057 -3.447 -1.699; H 1.226 -2.988 -0.846; H 0.459 -4.188 -1.437; O -2.099 2.302 1.938; H -2.784 2.571 2.567; H -1.762 1.440 2.276; O 4.511 3.059 7.026; H 4.146 2.199 7.288; H 3.896 3.709 7.402; O -1.385 2.595 -2.421; H -1.078 1.859 -3.014; H -1.607 3.341 -2.998; O 3.402 -4.754 -2.372; H 3.193 -5.251 -3.178; H 2.573 -4.258 -2.155"}], "run_times": ["a search by a learned potential (OrbMol-v2, with a cheap continuum), with single points by B3LYP-D4 in C-PCM water in PySCF, 3 runs (3 to 24 atoms): 18 to 446 s each on 8 vCPUs (AMD EPYC).", "relaxation of the likeliest forms by B3LYP-D4 in C-PCM water, in PySCF, 4 runs (18 to 27 atoms): 137 to 738 s each on 8 vCPUs (AMD EPYC, Intel Xeon).", "a search by a learned potential (OrbMol-v2, with a cheap continuum), with single points and forces by B3LYP-D4 in C-PCM water in PySCF, 2 runs (24 to 27 atoms): 754 to 777 s each on 8 vCPUs (AMD EPYC).", "relaxation of the likeliest forms by B3LYP-D4 in C-PCM water, in PySCF, 2 runs (3 to 8 atoms): 17 to 44 s each on 4 vCPUs (AMD EPYC).", "vibrations by B3LYP-D4 in C-PCM water, in PySCF, 2 runs (3 to 8 atoms): 5 to 62 s each on 4 vCPUs (AMD EPYC).", "def2-TZVPD single points in PySCF, in four functionals in SMD water, and in ωB97M-V also in C-PCM and a vacuum, 13 runs (3 to 24 atoms): 11 to 1,449 s each on 4 vCPUs (AMD EPYC, Intel Xeon).", "vibrations by B3LYP-D4 in C-PCM water, in PySCF, 7 runs (18 to 26 atoms): 254 to 1,080 s each on 16 vCPUs (AMD EPYC, Intel Xeon).", "a search for forms with more bound waters by a learned potential (OrbMol-v2, with a cheap continuum), with single points by B3LYP-D4 in C-PCM water in PySCF, 2 runs (27 to 32 atoms): 79 to 324 s each on 8 vCPUs (AMD EPYC, Intel Xeon).", "a search of outer waters by a learned potential (OrbMol-v2, with a cheap continuum), 9 runs (44 to 68 atoms): 694 to 1,924 s each on 32 vCPUs (AMD EPYC, Intel Xeon).", "relaxation with outer waters by B3LYP-D4 in C-PCM water, in PySCF, 6 runs (44 to 60 atoms): 395 to 2,069 s each on 16 vCPUs (AMD EPYC).", "def2-TZVPD single points in PySCF, in three functionals in SMD water, 5 runs (57 to 63 atoms): 804 to 1,630 s each on 32 vCPUs (AMD EPYC).", "relaxation with outer waters by B3LYP-D4 in C-PCM water, in PySCF, 3 runs (62 to 68 atoms): 1,312 to 1,908 s each on 32 vCPUs (AMD EPYC, Intel Xeon).", "vibrations with outer waters by B3LYP-D4 in C-PCM water, in PySCF, 11 runs (44 to 68 atoms): 1,163 to 5,366 s each on 32 vCPUs (AMD EPYC, Intel Xeon).", "def2-TZVPD single points in PySCF, in three functionals in SMD water, 3 runs (44 atoms): 509 to 604 s each on 16 vCPUs (AMD EPYC).", "a search by a learned potential (OrbMol-v2, with a cheap continuum), with single points and forces by B3LYP-D4 in C-PCM water in PySCF (32 atoms): 872 s on 16 vCPUs (Intel Xeon).", "relaxation of the likeliest forms by B3LYP-D4 in C-PCM water, in PySCF (32 atoms): 1,155 s on 16 vCPUs (AMD EPYC).", "def2-TZVPD single points in PySCF, in four functionals in SMD water, and in ωB97M-V also in C-PCM and a vacuum, 2 runs (26 to 29 atoms): 629 to 863 s each on 8 vCPUs (AMD EPYC).", "def2-TZVPD single points in PySCF, in three functionals in SMD water (68 atoms): 1,168 s on 60 vCPUs (Intel Xeon)."]}